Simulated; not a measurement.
{"formula": "PbGd2I2", "space_group": "P-3m1", "property": "Mössbauer parameters", "of": {"nucleus": "155Gd"}, "method": {"name": "r²SCAN+rVV10", "program": "dft", "known_error": "In our tests its isomer shifts missed 17 measured ones by 0.02 mm/s on average, of a range of 0.7."}, "notes": ["The parameters are for atoms at rest. Velocities are for the γ ray of 86.5 keV. The coupling is eQVzz, for the ground level's tabulated quadrupole moment Q of +1270 mb (Stone, IAEA, INDC(NDS)-0833, 2021).", "The isomer shift is against a source in SmPd₃, from the density at the nucleus by a straight line that is fitted to the measured shifts of 17 sites. Thirteen of those sites are in closely related silicides, and none is in an oxide. In our tests on three metals, Vzz was 0.4 to 1.6 times the measured one.", "Spin–orbit coupling is left out, which can move the gradients at and beside Pb, Gd and I. In our tests it moved some heavy elements' by next to nothing, and Bi's in Bi₂Se₃ by over half.", "The gradients are those of the magnetic state, whose order, uneven filling of the orbitals or slight distortion can give a site a gradient or an asymmetry that the structure's symmetry forbids.", "The remaining notes are on the crystal's structure and ground state.", "Without spin–orbit coupling, the gap in r²SCAN+rVV10 of a compound of Pb, Bi or Po can be far wider than the real one, as it is in PbTe and Bi₂Te₃.", "With spin–orbit coupling a gap in r²SCAN+rVV10 is usually too narrow, so it needn't be nearer the real one than the gap without.", "r²SCAN+rVV10 can choose the wrong magnetic order, or give one to a crystal that really has none."], "structure": {"cell": {"a": 4.425, "c": 10.723}, "sites": [["Pb", "1a", 0, 0, 0], ["Gd", "2d", "1/3", "2/3", 0.1612], ["I", "2d", "1/3", "2/3", 0.6595]], "relaxed_in": "r²SCAN+rVV10", "starting_structure": "a calculated one from the Alexandria database"}, "values": {"sites": {"Gd": {"isomer_shift_mm_per_s": 0.57, "quadrupole_coupling_mm_per_s": 0.27, "Vzz_1e21_V_per_m2": 0.62, "asymmetry": 0, "Vzz_axis": "along c"}}}, "ground_state": {"method": "r²SCAN+rVV10", "program": "dft", "energy_above_hull_meV_per_atom": 0, "magnetic_order": "antiferromagnetic"}, "notes_on_the_results": {"notes": ["No hyperfine field is given, since in our tests at Eu and Gd its contact part was 3 to 8 times the whole measured field."]}, "run_times": {"this_property": ["r²SCAN+rVV10 single point with electric field gradients (5 atoms, 243 k-points, spin-polarised): 81 s on 4 vCPUs (AMD EPYC)."]}}